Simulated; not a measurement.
{"formula": "Fe15Ge8O36", "space_group": "P-1", "property": "relaxed structure and formation energy", "method": {"name": "r²SCAN+U (U = 2.5 eV on Fe)", "program": "dft", "known_error": "On oxides and halides with a U in our tests, it missed measured formation enthalpies by 0.03 eV per atom and volumes by 1% on average. Its competing phases and elements may have used one too. Put on one zero, their energies agreed within 0.13 meV per atom in nine of ten, but about one magnetic run in fifty ended in another state."}, "notes": ["A learned potential took the relaxation's first steps, and DFT finished it. No distortion of lower symmetry was looked for, except any that an order of spins or orbitals brings, so the crystal may be unstable against one.", "The hull is built from a list of measured and predicted phases of these elements, in the same method. Most of those were relaxed by a learned potential and then loosely by DFT, which in a few left the potential's cell as it was.", "The energies of the metals with a U, and of O₂, F₂ and Cl₂, each have a shift that is fitted to measured formation enthalpies.", "A label such as Fe1 counts that element's sites, in the structure's order.", "The formation energy is relative to Fe's fitted energy, diamond Ge and O₂'s fitted energy.", "Our list of phases has no other structure of this formula, so none was compared.", "Its gap is called direct or indirect in the zone of the magnetic cell, which is twice as large as the crystal's primitive cell and folds its bands.", "In our tests on oxides, the gap in r²SCAN with a U missed measured ones by 0.5 eV on average, and was about as often too wide as too narrow.", "r²SCAN+U can choose the wrong magnetic order, or give one to a crystal that really has none."], "caution": "Some of these results are doubtful; see the notes after them.", "structure": {"cell": {"a": 7.835, "b": 9.008, "c": 10.486, "alpha": 65.99, "beta": 81.51, "gamma": 79.33}, "sites": [["Fe", "1a", 0, 0, 0], ["Fe", "2i", 0.037, 0.7637, 0.8025], ["Fe", "2i", 0.1651, 0.727, 0.4849], ["Fe", "2i", 0.1896, 0.0461, 0.488], ["Fe", "2i", 0.1907, 0.3883, 0.4881], ["Fe", "2i", 0.2544, 0.0891, 0.7503], ["Fe", "2i", 0.3088, 0.4382, 0.9994], ["Fe", "2i", 0.3374, 0.7761, 0.0067], ["Ge", "2i", 0.0084, 0.4102, 0.8067], ["Ge", "2i", 0.317, 0.0225, 0.1774], ["Ge", "2i", 0.4764, 0.7487, 0.6943], ["Ge", "2i", 0.4787, 0.4093, 0.6917], ["O", "2i", 0.0247, 0.5077, 0.6188], ["O", "2i", 0.0467, 0.8583, 0.6052], ["O", "2i", 0.0905, 0.1851, 0.5974], ["O", "2i", 0.1103, 0.2082, 0.8589], ["O", "2i", 0.1112, 0.5347, 0.8581], ["O", "2i", 0.1446, 0.885, 0.8701], ["O", "2i", 0.1987, 0.2226, 0.1249], ["O", "2i", 0.2025, 0.5852, 0.1092], ["O", "2i", 0.2232, 0.9122, 0.1091], ["O", "2i", 0.2785, 0.9364, 0.3607], ["O", "2i", 0.3072, 0.5857, 0.3874], ["O", "2i", 0.3064, 0.2554, 0.3759], ["O", "2i", 0.3638, 0.9474, 0.6288], ["O", "2i", 0.3624, 0.3017, 0.6362], ["O", "2i", 0.3842, 0.6217, 0.6347], ["O", "2i", 0.4566, 0.6562, 0.8791], ["O", "2i", 0.459, 0.9737, 0.868], ["O", "2i", 0.4676, 0.3309, 0.8743]], "relaxed_in": "r²SCAN+U (U = 2.5 eV on Fe)", "before_relaxation": {"source": "a calculated one from the Materials Project", "space_group": "P-1", "cell": {"a": 7.96, "b": 9.13, "c": 10.614, "alpha": 65.61, "beta": 81.3, "gamma": 79.54}, "sites": [["Fe", "1a", 0, 0, 0], ["Fe", "2i", 0.0373, 0.7605, 0.8071], ["Fe", "2i", 0.1658, 0.7263, 0.487], ["Fe", "2i", 0.1838, 0.0512, 0.4865], ["Fe", "2i", 0.1899, 0.3887, 0.4897], ["Fe", "2i", 0.261, 0.0902, 0.7451], ["Fe", "2i", 0.3124, 0.4398, 0.9992], ["Fe", "2i", 0.3388, 0.7788, 0.0055], ["Ge", "2i", 0.0076, 0.4079, 0.8085], ["Ge", "2i", 0.3152, 0.0238, 0.1782], ["Ge", "2i", 0.4754, 0.7501, 0.6919], ["Ge", "2i", 0.48, 0.4098, 0.6911], ["O", "2i", 0.0261, 0.5072, 0.6198], ["O", "2i", 0.0434, 0.8587, 0.609], ["O", "2i", 0.084, 0.1883, 0.595], ["O", "2i", 0.1024, 0.2029, 0.8632], ["O", "2i", 0.1115, 0.5311, 0.8602], ["O", "2i", 0.1361, 0.8873, 0.8799], ["O", "2i", 0.1996, 0.2245, 0.1249], ["O", "2i", 0.2034, 0.5854, 0.1077], ["O", "2i", 0.2206, 0.9179, 0.1056], ["O", "2i", 0.2763, 0.9365, 0.3619], ["O", "2i", 0.3061, 0.5858, 0.3859], ["O", "2i", 0.3085, 0.2546, 0.378], ["O", "2i", 0.3581, 0.9452, 0.6291], ["O", "2i", 0.3604, 0.3058, 0.6365], ["O", "2i", 0.3839, 0.6221, 0.6334], ["O", "2i", 0.4532, 0.6569, 0.8787], ["O", "2i", 0.4625, 0.9705, 0.8673], ["O", "2i", 0.4701, 0.3297, 0.8742]]}}, "values": {"formation_energy_eV_per_atom": -1.748, "energy_above_hull_meV_per_atom": 19, "band_gap_eV": 0.93, "gap_is_direct": false, "least_direct_gap_eV": 0.96, "density_g_per_cm3": 5.0, "volume_Å3_per_atom": 11.22, "magnetic_order": "antiferromagnetic", "kind_of_order_is_decided_in_this_method": true, "net_moment_μB_per_formula_unit": 0.0, "dimensions_of_bonding": 3, "is_polar": false, "nearest_neighbours_Å": {"Ge–O": 1.74, "Fe–O": 1.88}, "neighbours": {"Fe1": "6 O (2 at 2.08, 2 at 2.10 and 2 at 2.11 Å) [FeO₆ octahedron, angles 83 to 97°]", "Fe2": "4 O (1 at 1.88, 2 at 1.89 and 1 at 1.90 Å) [FeO₄ tetrahedron, angles 104 to 119°]", "Fe3 and Fe7": "6 O at 2.03 to 2.30 Å [FeO₆ octahedron, uneven bonds, angles 79 to 109°]", "Fe4, Fe5, Fe6 and Fe8": "6 O at 1.95 to 2.21 Å [FeO₆ octahedron, uneven bonds, angles 77 to 102°]", "Ge1, Ge2, Ge3 and Ge4": "4 O at 1.74 to 1.80 Å [GeO₄ tetrahedron, angles 104 to 116°]", "O1 and O16": "1 Ge at 1.77 to 1.80 Å and 3 Fe at 2.02 to 2.28 Å", "O2, O3 and O6": "4 Fe at 1.88 to 2.18 Å", "O4, O5, O7, O8, O9, O10, O11, O12, O13, O14, O17 and O18": "1 Ge at 1.74 to 1.78 Å and 2 Fe at 1.89 to 2.14 Å", "O15": "2 Ge at 1.80 Å (117° apart) and 1 Fe at 2.30 Å"}, "shortest_distances_of_other_pairs_Å": {"Fe–Fe": 2.93, "Ge–Ge": 3.07, "Fe–Ge": 3.1}, "lowest_mixture_of_other_formulas": [{"formula": "Fe2O3", "space_group": "R-3c", "share_of_atoms": 0.424, "formation_energy_eV_per_atom": -1.703, "structure_is_from": "the Materials Project"}, {"formula": "Fe2GeO4", "space_group": "Fd-3m", "share_of_atoms": 0.297, "formation_energy_eV_per_atom": -1.718, "structure_is_from": "the Materials Project"}, {"formula": "GeO2", "space_group": "P4_2/mnm", "share_of_atoms": 0.28, "formation_energy_eV_per_atom": -1.917, "structure_is_from": "the Materials Project"}], "energy_above_that_mixture_meV_per_atom": 19}, "notes_on_the_results": {"notes": ["Through its 4 to 6 O, each Fe shares edges with 0 to 5 Fe, and corners with 0 to 8 Fe (Fe–O–Fe 115 to 154°) and 2 to 6 Ge. Through its 4 O, each Ge shares corners with 7 to 9 Fe and 0 to 1 Ge (Ge–O–Ge 117°).", "The relaxed crystal is itself among the listed phases, one from the Materials Project, and the Materials Project or the COD lists a sample in its space group.", "Occupations of the d shells' natural orbitals, out of 1 for each spin, with U = 2.5 eV on Fe: Fe1, majority 1.00 × 3, 0.99, 0.98 and minority 0.89, 0.14, 0.11, 0.04, 0.03; Fe2, majority 1.00 × 2, 0.99 × 3 and minority 0.22, 0.21, 0.19, 0.14, 0.10; Fe3, majority 1.00 × 2, 0.99 × 2, 0.98 and minority 0.96, 0.12, 0.08, 0.04, 0.03; Fe4, majority 1.00 × 3, 0.99 × 2 and minority 0.26, 0.24, 0.10, 0.09, 0.08. Other sites are left out.", "The electrons with a U may settle in several states, and this is the lowest that a search found in this cell."]}, "run_times": {"relaxation_and_ground_state": ["The learned potential PET-OMat, first guess at the structure, which DFT may not use (59 atoms): 18 s on 4 vCPUs (AMD EPYC).", "r²SCAN+U single point, 5 runs (spin-polarised): from 4 s (118 atoms, 6 k-points, light settings) to 19 s (118 atoms, 32 k-points) on one H100 GPU, summing to 39 s.", "r²SCAN+U single point, 57 runs: from 31 s (59 atoms, 36 k-points, light settings) to 12 min (118 atoms, 32 k-points, spin-polarised) on 16 vCPUs, summing to 3.2 h.", "r²SCAN+U search for the lowest filling of the orbitals (59 atoms, 6 k-points, spin-polarised, light settings): 10 min on 16 vCPUs (AMD EPYC).", "r²SCAN+U search for the lowest filling of the orbitals (118 atoms, 4 k-points, spin-polarised, light settings): 17 s on one H100 GPU.", "r²SCAN+U relaxation, 4 runs (spin-polarised): from 7.5 min (59 atoms, 60 k-points, 9 steps) to 9.1 min (59 atoms, 36 k-points, 6 steps) on 16 vCPUs, summing to 34 min.", "r²SCAN+U relaxation, 2 runs (118 atoms, 18 k-points, spin-polarised, 7 steps): 20 to 21 s each on one H100 GPU.", "r²SCAN+U single point, 8 runs (spin-polarised, light settings): from 3.0 min (59 atoms, 36 k-points) to 17 min (118 atoms, 18 k-points) on 16 vCPUs (AMD EPYC), summing to 63 min.", "r²SCAN+U single point with band energies, 2 runs (118 atoms, 32 k-points, spin-polarised): 14 s (bands at 52 k-points) and 17 s (bands at 76 k-points) on one H100 GPU.", "Together these used 80 vCPU-hours and 2.1 min of an H100."]}}